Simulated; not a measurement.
{"film": "W", "face": "W(110)", "precursor": "WCl6", "co_reactants": ["CH3OH"], "about": "A calculated cycle of thermal atomic layer deposition (ALD), in growth on one face of the film itself, so it says nothing of nucleation on another material. Its values are calculated, and use a measurement only where they say so. The precursor and the process may never have been tried, and volatility wasn't calculated. * marks an adsorbed species, (g) a gas and (s) a solid. Formulas show which atoms are joined, and no multiple bonds.", "caveat": "In rev-vdW-DF2's tests of this slab with Cl, CO and an adatom, a finer k-mesh than the energies' moved an energy of adsorption by up to 0.04 eV (2.1%), a wider cell (where the site was the same) by 0.010 eV (0.5%), and more held layers by 0.02 eV (0.8%), where the percentages are of those energies' mean size.", "series": ["Thermal ALD on W(110) with CH3OH, in which the metal's precursor changes", "Thermal ALD on W(110) from WCl6, in which the co-reactant changes", "Thermal ALD from WCl6 and CH3OH, in which the film or its face changes"], "conditions": "WCl6 at 10 Pa for 2 s, then CH3OH at 100 Pa for 10 s, each followed by 5 s in vacuum.", "method": {"slab": "The slab was cut from the crystal at rev-vdW-DF2's lattice (a = 3.172 Å), and is 6.7 Å thick, with its lowest 50% of atoms held.", "dft": "Plane-wave PAW DFT in our DFT code. Each adsorbed fragment and each step was calculated alone on a slab about 11 to 14 Å wide. Learned potentials proposed poses and paths, and rev-vdW-DF2 gave the structures and the adsorbates' harmonic vibrations. r²SCAN+rVV10, optB88-vdW and RPBE are single points on those. optB88-vdW is close kin to rev-vdW-DF2, so their agreement shows little. RPBE has no dispersion, and can leave a molecule unbound on those structures, which acts as a false barrier to its landing, so its kinetics means little for bulky precursors.", "network": "The steps were listed by rule: the loss of each ligand, the scissions of small fragments, chosen transfers of H and of ligands, and the ways to volatile products. A step outside that list may be faster. A metal complex or silane that any of our cycles doses is taken only in the pose in which it lands, even where a step makes it on the face. Some have a form that is lower by 0.2 to about 2 eV, so such a step can be far too slow. No step here joins C* to C2*, which can matter. ", "rates": "Harmonic transition-state theory, on the adsorbates' own modes less a saddle's lowest, with those under 50 cm⁻¹ raised to that, and ideal gases with their full entropy. There's no tunnelling, and equivalent paths count once. Diffusion and a molecule's landing in its adsorbed state are assumed to have no barrier. An atom joins or leaves a solid, with no barrier, as a bare adatom. On a flat face a lone one usually lies well above the solid, so the last ligand may leave more easily at a real step or island. A metal atom can also do so with one of the face's O, as at a kink, and in a further run with one halogen. Either can give etching, which may or may not be real. Where DFT's layers of a compound film's own elements, or of Al or Zn, gather into islands, atoms also pass straight between those and the solids, which can speed etching as well as growth, though a step's values are a lone adatom's. Other atoms first have to leave theirs.", "simulation": "Our own mean-field rate equations, with 15 sites a nm² and nothing fitted to measurements, ran from the clean face for up to 100 cycles. Residues can go on building up for thousands, so even a growth that isn't marked as still changing may later fall, or stop. By-products never return, one with a metal, Si or B but no C or H leaves no faster than its vapour pressure in that functional allows (where it isn't also a reactant, and the calculated solids and 100 Pa of O2 can make it up; RPBE's is often many powers of ten above the others', and can give false etching), and the face keeps its structure. In a cycle, residues stay on top and block the face, and a solid that their chemical potentials favour is only noted. The precursor was also run by itself, on the steps that all its cycles on this face share, and once more with its metal's carbides, nitrides, oxides and phosphides free to grow and one atomic layer of the film within reach. Any carbon of its own can also become graphite, with no barrier, in a third such run, and in no other. In those three its own O, and its N except on a nitride, are crowded as its other fragments are. No other solid has a surface of its own, so the model can miss the growth of an oxide that ends a real window. The cycles ended sooner only where they repeated exactly, or were very slow to integrate. Any others are marked as still changing if their deposit varied by over 5% plus 0.005 atoms a nm² in the last 30, unless they swing. A swing's mean can depend on the time steps. Bare foreign adatoms that are under 1e-20 a site name no solid, unless the face also holds islands of them, or bare carbon chains.", "crowding": "A fragment's binding weakens as in DFT's layers of it, or of one with the same two or more atoms other than H, and steeply beyond the densest, which a small cell can make too sharp for a large ligand. Any other, and NH3, is raised by the layer's spreading pressure times its van der Waals footprint, and if it's volatile by at most its binding. Any attraction in DFT's layers is left out, unless single atoms gather into islands. A gas with a calculated vapour pressure counts as volatile above 1e-4 Pa, a sharp switch that can itself start or stop the growth. Only this cycle's own layers lend their curves, so another cycle on this face may crowd the same fragment differently. A molecule that may lie on top of the layer takes almost no room, so one that evaporates slowly can pile up past a layer. A metal complex's saddle is raised as its reactants are, and any other by the mean of its two sides. There are no hydrogen bonds between unlike species, so NH3 and H2O are hindered too much. In 5678 of our rev-vdW-DF2 calculations of a fragment or a saddle in a layer of another, made after this rule was chosen, the mean rise was 0.52 eV, and 0.80 eV by this rule, whose mean error was 0.50 eV (77% of the rises' mean size). 40% of those layers were of O, CO, Cl or F, and 75% on pure metals. A full layer can jam, since a step's products need their whole size in it, which can give a false lack of growth. Growth can be very sensitive to those sizes: making one residue 7% smaller cut one cycle's a hundredfold, and giving fragments that differ only in H their own sizes, in place of one, moved some onsets by over 200 K, in several functionals alike. The model also assumes that H crowds only H, that bare metal atoms crowd only each other, that a co-reactant's own O, N, halogen, Si, B, Al or Zn species crowd only each other (but for O beside a halide or oxide precursor), and that all the rest crowd each other. In DFT's layers those groups do crowd each other. The assumption stands in for a real layer's defects and for reactions on top of it, so the groups' amounts can add up to more than a real face holds. One further run has a single group."}, "checks_against_measurements": ["This model missed our pass mark against published processes (70% of each outcome right, and temperatures within 50 K, better than guessing their median and 75% in order). So did an earlier version, whose cases guided its changes. It ran at its own doses, on flat faces, and is fitted to no case, but wasn't built blind to any. Growth counted, self-limited or not, at any temperature that the paper tried, unless one foreign solid stayed favoured. The figures are rev-vdW-DF2's. Its new cases are too few for a pass. Of 6 processes that grew the metal, it grew it in 3, but all of those are just old cases with one more dose. In 6 that grew an oxide or a nitride, it grew no metal, but nothing else either. For 7 precursors, its temperatures of decomposition were a mean 219 K from the published ones (42% of the absolute temperature; +162 K with its sign), or 120 K (23%; +40 K) if their carbon can become graphite, against 85 K for guessing their median. Many of the published ones are only upper bounds, and one is disputed. On the old cases, which are no test of the changes, it grew the metal in 19 of the 24 that did (RPBE in 4, and rev-vdW-DF2 in 2 if every adsorbate crowds every other), and wrongly in 3 of the 11 that didn't. It was off by 78 K (16%; +58 K) in 18 lowest reported temperatures of growth, against 47 K for guessing, and by 267 K (50%; +255 K) in 8 of decomposition, or 126 K (24%; +37 K) with graphite, against 86 K. Temperatures outside 50 to 650 °C count as those ends, and without graphite 9 of the 15 precursors didn't decompose below 650 °C. Most of the processes that grew the metal burn the ligands of Ru, Rh or Ir, and none confirms the model's growth from a chloride, or of a silicide or an aluminide.", "The model also missed our pass mark on published processes for Co, Cu, Ni, Pt, W and four nitrides, with no silicide or aluminide among them. They were listed beforehand, but the model was then changed after runs on closely related cycles, and a few weren't calculated. In rev-vdW-DF2 it grew the metal in 13 of 15 that did (7 if every adsorbate crowds every other, and 4 in RPBE), though two of those were only a Cu precursor's own decomposition. The count stayed at 13 until more of nitrogen's steps were added, which made it 14, but that came after these results had been seen, so the gain is no test. It grew the metal in just 2 of 12 more that had been set aside as poorer tests. It grew a conducting nitride in 2 of 10 that did, and only from 450 °C. Of 28 that gave an oxide, another nitride or nothing, it wrongly grew the conductor in 11 (4 with that crowding), and nothing in 14. With O₂ or O₃ as the only co-reactant, all 12 processes of Co, Cu, Ni and W really gave oxides, but it gave the metal in 7. It was off by a mean 122 K (23% of the absolute temperature; +89 K with its sign) in 11 lowest reported temperatures of growth, most of all on the nitrides, against 79 K for guessing their median. In 11 temperatures of decomposition, many only bounds and none on Cu or Ni, it was off by 264 K (51%; +264 K), or 135 K (26%; +84 K) with graphite, against 66 K. Those figures count as 650 °C the 2 that didn't grow below that, and the 7 that didn't decompose (1 with graphite).", "Against the tabulated enthalpies of 26 whole reactions of 12 precursors (halides, carbonyls and RuO₄), for each molecule of precursor, the mean absolute error was 1.57 eV (47% of the mean size) in rev-vdW-DF2, 1.59 (47%) in r²SCAN+rVV10, 1.94 (57%) in optB88-vdW and 1.76 (52%) in RPBE. Every one was too far uphill in every method, so the methods' spread doesn't show this error. VASP repeated three of them in all but RPBE, and was a further 0.05 to 0.36 eV uphill (2% to 13% of the error). In rev-vdW-DF2, 93 differences between them of over 0.3 eV (5.1 on average) were 15% off, and 95% had the right sign. So rev-vdW-DF2 missed our pass mark (0.5 eV and 15%). For 3 that burn two precursors' ligands, the mean absolute error was 5.53 eV (8.9% of the mean size) in rev-vdW-DF2, 4.46 (7.1%) in r²SCAN+rVV10, 5.67 (9.1%) in optB88-vdW and 4.88 (7.8%) in RPBE. So rev-vdW-DF2 missed our pass mark (the same).", "Against 15 barriers of small molecules on Ru, Rh, Ir and NiAl, derived from measurements (three are those of functionals that match molecular beams, one of them RPBE), the mean absolute error was 0.41 eV (46% of the mean size) in rev-vdW-DF2, 0.50 (55%) in r²SCAN+rVV10, 0.35 (39%) in optB88-vdW and 0.16 (18%) in RPBE. On average rev-vdW-DF2 put the 7 from the gas 0.56 eV (77%) too low, the 5 splittings on the surface 0.29 eV (31%) too low and the 3 recombinations 0.28 eV (22%) too high. In rev-vdW-DF2, 29 differences between them of over 0.2 eV (0.87 on average) were 58% off, and 86% had the right sign. So rev-vdW-DF2 missed our pass mark (0.2 eV and 25%, with differences under 50% off and 85% right in sign). RPBE met it. Trends between faces are barely tested. No measured case had a halogen, a precursor or a large ligand, or was on Mo or a silicide.", "Against 9 binding energies of H, O and small molecules on Ru, Rh and Ir, derived from measurements, the mean absolute error was 0.33 eV (29% of the mean size) in rev-vdW-DF2, 0.49 (43%) in r²SCAN+rVV10, 0.33 (29%) in optB88-vdW and 0.29 (25%) in RPBE. In rev-vdW-DF2, all of them were too strong. RPBE's error is mostly that of NH₃ and two alkanes, which it binds too weakly or not at all. In rev-vdW-DF2, 7 differences between them of over 0.2 eV (0.61 on average) were 25% off, and 100% had the right sign. So rev-vdW-DF2 missed our pass mark (0.2 eV and 25%, with differences under 50% off and 85% right in sign). Trends between faces are barely tested. No measured case had a halogen, a precursor or a large ligand, or was on Mo or a compound."], "this_network": {"fragments": 51, "steps": {"with a saddle": 75, "with no saddle on their lowest proposed path": 3, "with an estimated top": 4, "dropped, since a fragment of theirs falls apart by itself": 1}, "layers": 11}, "how_steps_are_given": "Each functional's list is the reaction energy and the barrier (electronic, in eV), and log10 of the rate constant per second at 200, 300 and 400 °C. All are for the bare face, and count from reactants that lie apart, so crowding changes them. A rate is the constant times each reactant's coverage, and a landing's is for one site at its dose's pressure. The bonds and the prefactor are rev-vdW-DF2's, and the prefactor goes with the electronic barrier at 300 °C. The lists of fastest steps rank only scissions, chosen transfers and desorption, and not additions or most other reverse steps, which may be faster.", "cycle": {"simulation": "rev-vdW-DF2's at 625 °C", "outcome": "self-limited growth, with solid WC favoured", "its last cycle's balance for each W atom, to two figures, without traces but with side reactions, which an endless supply of gas can make huge": "520 WCl6(g) + 390 CH3OH(g) → W(s) + 290 WCl5(g) + 230 WCl4(g) + 17 HCHO(g) + 370 Cl2(g) + 370 CO(g) + 760 H2(g) + 6.9 HCl(g) + 12 Cl(g)", "doubt": "For its gases to leave at 625 °C, the model's crowding has to weaken their binding: Cl2's by at least 2.6 eV, WCl5's by at least 2.2 eV, WCl4's by at least 1.9 eV and Cl's by at least 1.5 eV. On a real face they may stay, or react in another way.", "route": "One closed route along that cycle's net flows, for one unit of W. Others run beside it, so its net reaction needn't be the balance.", "net": {"reaction": "WCl6(g) + 3/2 CH3OH(g) → W(s) + 3/2 CO(g) + 6 HCl(g)", "electronic energy, and free energy at 200, 300 and 400 °C with each gas at 1 bar, in eV": {"rev-vdW-DF2": [3.64, -0.37, -1.07, -1.76], "r²SCAN+rVV10": [3.84, -0.17, -0.87, -1.57], "optB88-vdW": [3.9, -0.1, -0.8, -1.5], "RPBE": [2.9, -1.11, -1.81, -2.5]}, "agreement": "The functionals agree on the sign at 300 °C, where they differ by up to 1.01 eV, or 89% of its mean size.", "by_other_methods": {"about": "Enthalpy at 298 K, partly from measurement. The gases and the solid's free atoms are in each method, in Gaussians, with rev-vdW-DF2's vibrations. The atoms condense by their elements' measured enthalpies of sublimation (CRC Handbook, 2000), and a compound forms from its elements in rev-vdW-DF2. It has no spin–orbit coupling, whose lowering of a heavy atom would put deposition further downhill. No rate or simulation uses it. Against the tabulated enthalpies of 12 reductions of gaseous halides and oxides by H₂, the mean absolute error was 0.46 eV (20% of the mean size) in ωB97M-V, 0.55 (23%) in ωB97M(2) and 0.35 (15%) in CCSD(T). So ωB97M-V missed our pass mark (0.5 eV and 15%). On the 26 reactions by which the slabs' methods were checked, the mean absolute error was 0.72 eV (21% of the mean size) in ωB97M-V, 0.85 (25%) in ωB97M(2) and 0.32 (9.4%) in CCSD(T). On the 3 that burn ligands, the mean absolute error was 1.68 eV (2.7% of the mean size) in ωB97M-V, 1.68 (2.7%) in ωB97M(2) and 0.32 (2.1%) in CCSD(T) (on the 1 that gave a value). No scored case had Rh or Ir.", "enthalpy_at_25_°C_eV": {"CCSD(T)": 1.24, "ωB97M-V": 1.03, "ωB97M(2)": 1.73}}}, "doses": [{"dose": "WCl6", "sum": "WCl6(g) → W(s) + 6 Cl*", "steps": [{"step": "WCl6(g) → WCl6*", "rev-vdW-DF2": [-3.15, 0.0, 3.6, 3.6, 3.5], "r²SCAN+rVV10": [-3.8, 0.0, 3.6, 3.6, 3.5], "optB88-vdW": [-3.18, 0.0, 3.6, 3.6, 3.5], "RPBE": [-1.64, 0.0, 3.6, 3.6, 3.5]}, {"step": "WCl6* → WCl4* + 2 Cl*, with no saddle by assumption", "note": "Many starts of WCl6* fell apart as they relaxed on the learned potential PET-MAD, so the simulation lets it split and rejoin with no saddle, beside any path that has one. DFT didn't test that.", "reaction_energy_eV": {"rev-vdW-DF2": -4.83, "r²SCAN+rVV10": -5.08, "optB88-vdW": -4.57, "RPBE": -3.95}}, {"step": "WCl4* → WCl3* + Cl*", "note": "In DFT further bonds parted beyond its top.", "rev-vdW-DF2": [-0.52, 0.02, 12.6, 12.6, 12.6], "r²SCAN+rVV10": [-0.58, 0.0, 12.8, 12.8, 12.8], "optB88-vdW": [-0.53, 0.03, 12.5, 12.5, 12.6], "RPBE": [-0.84, 0.07, 12.1, 12.2, 12.3], "bonds_at_the_saddle": "W–Cl 2.79 Å", "log10_prefactor": 12.8}, {"step": "WCl3* → WCl2* + Cl*", "rev-vdW-DF2": [-0.89, 0.41, 8.5, 9.3, 9.8], "r²SCAN+rVV10": [-1.0, 0.43, 8.3, 9.1, 9.6], "optB88-vdW": [-0.84, 0.41, 8.5, 9.3, 9.8], "RPBE": [-0.68, 0.56, 6.9, 7.9, 8.6], "bonds_at_the_saddle": "W–Cl 2.46 Å", "log10_prefactor": 12.8}, {"step": "WCl2* → WCl* + Cl*", "rev-vdW-DF2": [0.08, 0.74, 5.3, 6.7, 7.7], "r²SCAN+rVV10": [-0.05, 0.8, 4.7, 6.2, 7.3], "optB88-vdW": [0.09, 0.75, 5.3, 6.7, 7.7], "RPBE": [-0.1, 0.79, 4.8, 6.3, 7.3], "bonds_at_the_saddle": "W–Cl 3.09 Å", "log10_prefactor": 13.2}, {"step": "WCl* → W* + Cl*", "rev-vdW-DF2": [-0.03, 0.47, 7.5, 8.4, 9.0], "r²SCAN+rVV10": [-0.03, 0.55, 6.6, 7.6, 8.3], "optB88-vdW": [0.03, 0.49, 7.3, 8.2, 8.8], "RPBE": [0.32, 0.77, 4.3, 5.7, 6.7], "bonds_at_the_saddle": "W–Cl 2.92 Å", "log10_prefactor": 12.5}, {"step": "W* → W(s)", "reaction_energy_eV": {"rev-vdW-DF2": -1.3, "r²SCAN+rVV10": -1.36, "optB88-vdW": -1.22, "RPBE": -1.2}}]}, {"dose": "CH3OH", "sum": "3/2 CH3OH(g) + 6 Cl* → 3/2 CO(g) + 6 HCl(g)", "steps": [{"step": "CH3OH(g) → CH3OH*", "times": "3/2", "rev-vdW-DF2": [-0.9, 0.0, 5.2, 5.1, 5.1], "r²SCAN+rVV10": [-1.05, 0.0, 5.2, 5.1, 5.1], "optB88-vdW": [-0.92, 0.0, 5.2, 5.1, 5.1], "RPBE": [-0.32, 0.0, 4.8, 4.4, 4.2]}, {"step": "CH3OH* → CH3O* + H*", "times": "3/2", "rev-vdW-DF2": [-1.48, 0.32, 10.9, 11.2, 11.4], "r²SCAN+rVV10": [-1.67, 0.31, 10.9, 11.2, 11.4], "optB88-vdW": [-1.46, 0.37, 10.3, 10.7, 11.0], "RPBE": [-1.22, 0.47, 9.3, 9.9, 10.3], "bonds_at_the_saddle": "O–H 1.19 Å", "log10_prefactor": 14.0}, {"step": "CH3O* → HCHO* + H*", "times": "3/2", "rev-vdW-DF2": [-0.39, 0.85, 5.1, 6.4, 7.3], "r²SCAN+rVV10": [-0.58, 0.86, 5.0, 6.3, 7.3], "optB88-vdW": [-0.25, 0.93, 4.2, 5.7, 6.7], "RPBE": [-0.3, 0.9, 4.5, 5.9, 6.9], "bonds_at_the_saddle": "C–H 1.50 Å", "log10_prefactor": 13.9}, {"step": "HCHO* → HCO* + H*", "times": "3/2", "rev-vdW-DF2": [-0.59, 0.33, 10.6, 11.0, 11.4], "r²SCAN+rVV10": [-0.68, 0.34, 10.5, 11.0, 11.4], "optB88-vdW": [-0.57, 0.37, 10.2, 10.7, 11.1], "RPBE": [-0.58, 0.35, 10.4, 10.9, 11.3], "bonds_at_the_saddle": "C–H 1.61 Å", "log10_prefactor": 14.0}, {"step": "HCO* → CO* + H*", "times": "3/2", "rev-vdW-DF2": [-0.02, 0.92, 5.1, 6.6, 7.7], "r²SCAN+rVV10": [-0.12, 0.94, 4.9, 6.5, 7.6], "optB88-vdW": [0.01, 0.96, 4.6, 6.2, 7.4], "RPBE": [-0.18, 0.79, 6.4, 7.7, 8.7], "bonds_at_the_saddle": "C–H 1.45 Å", "log10_prefactor": 14.7}, {"step": "CO* → CO(g)", "times": "3/2", "rev-vdW-DF2": [2.05, 2.05, -5.1, -1.4, 1.2], "r²SCAN+rVV10": [2.33, 2.33, -8.1, -3.9, -1.0], "optB88-vdW": [1.95, 1.95, -4.0, -0.5, 1.9], "RPBE": [1.52, 1.52, 0.5, 3.2, 5.1], "log10_prefactor": 16.6}, {"step": "Cl* + H* → HCl*", "times": "6", "rev-vdW-DF2": [2.37, 2.38, -10.8, -6.2, -2.9], "r²SCAN+rVV10": [2.64, 2.66, -13.6, -8.5, -4.9], "optB88-vdW": [2.32, 2.33, -10.2, -5.7, -2.5], "RPBE": [2.18, 2.19, -8.7, -4.5, -1.5], "bonds_at_the_saddle": "Cl–H 1.32 Å", "log10_prefactor": 14.8}, {"step": "HCl* → HCl(g)", "times": "6", "rev-vdW-DF2": [0.34, 0.34, 10.9, 11.4, 11.7], "r²SCAN+rVV10": [0.43, 0.43, 10.0, 10.6, 11.1], "optB88-vdW": [0.35, 0.35, 10.8, 11.3, 11.6], "RPBE": [-0.07, 0.0, 13.0, 13.1, 13.1], "log10_prefactor": 14.4}]}]}, "competing_reactions": {"fastest_steps_of_each_reactant_and_ligand": {"WCl6*": [{"step": "WCl6* → WCl4* + 2 Cl*, with no saddle by assumption", "values": "as above"}, {"step": "WCl6* → WCl5* + Cl*", "rev-vdW-DF2": [-3.97, 0.14, 11.3, 11.6, 11.7], "r²SCAN+rVV10": [-4.12, 0.13, 11.4, 11.7, 11.8], "optB88-vdW": [-3.73, 0.11, 11.7, 11.9, 12.0], "RPBE": [-3.22, 0.0, 13.0, 13.1, 13.0], "bonds_at_the_saddle": "W–Cl 3.34 Å", "log10_prefactor": 12.8}, {"step": "WCl6* + H* → WCl5* + HCl*", "note": "Its top isn't a converged saddle, but is held where a learned potential's was. In DFT further bonds parted beyond its top.", "rev-vdW-DF2": [-1.59, 7.3, 8.2, 8.9], "r²SCAN+rVV10": [-1.48, 0.39, 8.5, 9.2, 9.8], "optB88-vdW": [-1.42, 0.52, 7.1, 8.1, 8.8], "RPBE": [-1.04, 0.42, 8.2, 9.0, 9.6], "log10_prefactor": 12.7}, {"step": "WCl6* → WCl6(g)", "rev-vdW-DF2": [3.15, 3.15, -17.0, -11.4, -7.4], "r²SCAN+rVV10": [3.8, 3.8, -24.0, -17.1, -12.3], "optB88-vdW": [3.18, 3.18, -17.4, -11.7, -7.7], "RPBE": [1.64, 1.64, -1.0, 1.9, 3.8], "log10_prefactor": 16.3}], "CH3OH*": [{"step": "CH3OH* → CH3O* + H*", "values": "as above"}, {"step": "CH3OH* → CH3OH(g)", "rev-vdW-DF2": [0.9, 0.9, 7.2, 8.7, 9.7], "r²SCAN+rVV10": [1.05, 1.05, 5.6, 7.4, 8.6], "optB88-vdW": [0.92, 0.92, 7.0, 8.5, 9.6], "RPBE": [0.32, 0.32, 13.0, 13.1, 13.1], "log10_prefactor": 16.6}, {"step": "CH3OH* → CH2OH* + H*", "rev-vdW-DF2": [-0.6, 0.72, 5.8, 6.8, 7.6], "r²SCAN+rVV10": [-0.8, 0.72, 5.8, 6.9, 7.6], "optB88-vdW": [-0.48, 0.82, 4.7, 6.0, 6.9], "RPBE": [-0.35, 0.91, 3.8, 5.2, 6.2], "bonds_at_the_saddle": "C–H 1.46 Å", "log10_prefactor": 13.2}]}, "the_precursor_alone": {"about": "One dose and purge of the precursor on the clean face at 400 °C, in rev-vdW-DF2's simulation.", "gases_given_off_less_taken_up_per_nm2": {"WCl6(g)": -16, "WCl5(g)": 14, "Cl2(g)": 6.8, "WCl4(g)": 0.17}, "left_on_each_nm2": {"Cl*": 10}, "doubt": "For its gases to leave at 400 °C, the model's crowding has to weaken their binding: WCl5's by at least 3.1 eV and Cl2's by at least 3.4 eV. On a real face they may stay, or react in another way.", "one_of_its_routes": "WCl6(g) → WCl5(g) + 1/2 Cl2(g)", "steps": [{"step": "WCl6(g) → WCl6*", "values": "as above"}, {"step": "WCl6* → WCl5* + Cl*", "values": "as above"}, {"step": "WCl5* → WCl5(g)", "rev-vdW-DF2": [5.7, 5.7, -41.7, -31.3, -24.0], "r²SCAN+rVV10": [6.14, 6.14, -46.4, -35.2, -27.3], "optB88-vdW": [5.54, 5.54, -40.0, -29.9, -22.8], "RPBE": [3.6, 3.6, -19.3, -12.8, -8.3], "log10_prefactor": 18.8}, {"step": "2 Cl* → Cl2(g)", "times": "1/2", "note": "No minimum was found for Cl2*, whose pieces stand for it.", "rev-vdW-DF2": [5.7, 5.7, -43.9, -33.5, -26.2], "r²SCAN+rVV10": [6.27, 6.27, -50.1, -38.6, -30.5], "optB88-vdW": [5.64, 5.64, -43.4, -33.0, -25.8], "RPBE": [4.76, 4.76, -34.0, -25.3, -19.2], "log10_prefactor": 16.6}]}, "by_thermodynamics": {"about": "Each reactant's most favourable overall reaction by itself or with the film, whatever its rate, among the calculated solids and this network's gases, by rev-vdW-DF2's free energy at 300 °C.", "WCl6": {"reaction": "W(s) + WCl6(g) → 2 WCl3(s)", "electronic energy, and free energy at 200, 300 and 400 °C with each gas at 1 bar, in eV": {"rev-vdW-DF2": [-1.17, -0.21, -0.03, 0.16], "r²SCAN+rVV10": [-1.44, -0.48, -0.29, -0.11], "optB88-vdW": [-1.47, -0.32, -0.14], "RPBE": [0.65, 1.61, 1.8, 1.98]}}, "CH3OH": {"reaction": "1.362 W(s) + CH3OH(g) → 0.02128 W17O47(s) + WC(s) + 2 H2(g)", "electronic energy, and free energy at 200, 300 and 400 °C with each gas at 1 bar, in eV": {"rev-vdW-DF2": [-1.29, -1.99, -2.04, -2.11], "r²SCAN+rVV10": [-1.2, -1.9, -1.96, -2.02], "optB88-vdW": [-1.41, -2.11, -2.16, -2.23], "RPBE": [-0.6, -1.29, -1.35, -1.41]}, "agreement": "The functionals agree on the sign at 300 °C, where they differ by up to 0.81 eV, or 43% of its mean size."}}, "decomposition_in_the_gas": {"method": "Single points in Gaussian bases in our DFT code, on PBE0-D3(BJ) structures, for the single steps that a search with the learned potential OrbMol-v2 found likeliest. Saddles have transition-state theory's rates, and bonds that break without one a ceiling, from rejoining at every collision. The rates are for 10 Pa of the vapour in 100 Pa of N2, and are forward ones alone, so less is lost where the products rejoin. Surfaces, chains and routes of several steps aren't counted, and can be far faster. Against 5 measured rates of silanes' and aluminium alkyls' eliminations at high pressure, the rates were off by a mean factor of 18.1 in ωB97M-V, 19.8 in PBE0-D3(BJ) and 86.0 in r²SCAN-D4. As free-energy barriers, in ωB97M-V, 8 differences between them of over 0.2 eV (0.68 on average) were 29% off, and 100% had the right sign. So ωB97M-V missed our pass mark (tenfold, with differences under 50% off and 85% right in sign). No transition metal's rate was checked, nor the slowing at low pressure. These rates aren't in the simulation.", "WCl6": {"fastest_at_400_°C": "WCl6 → WCl5 + Cl", "log10 of a ceiling on the calculated channels' forward rate per second at 200, 300 and 400 °C": {"ωB97M-V": [-2.4, 0.5, 2.3], "PBE0-D3(BJ)": [-5.5, -1.7, 0.7], "r²SCAN-D4": [-8.5, -4.0, -1.0], "ωB97M(2)": [-4.7, -1.1, 1.1], "CCSD(T)": [-3.7, -0.4, 1.6]}}, "CH3OH": {"fastest_at_400_°C": "CH3OH → CH3 + OH", "log10 of a ceiling on the calculated channels' forward rate per second at 200, 300 and 400 °C": {"ωB97M-V": [-27.2, -20.1, -15.0], "PBE0-D3(BJ)": [-26.3, -19.3, -14.4], "r²SCAN-D4": [-24.5, -17.9, -13.2], "ωB97M(2)": [-27.5, -20.3, -15.2], "CCSD(T)": [-26.8, -19.7, -14.8]}}}}, "simulated_growth": {"about": "Simulated every 25 °C. Growth is the metal's atoms a nm² in the last cycle, and counts from 0.15. It's unlimited, as in chemical vapour deposition, if it's over 30 or if a dose of the precursor by itself still deposits over a quarter as much after 200 to 1,900 s of it, on the shared steps, which lack any traps or routes that this cycle's add. That deposit may then still be changing, by tenfold or more. What one reactant deposits otherwise is named at about that share, and etching is a net loss of the metal. Such rates assume an endless supply of gas. Self-limited growth needn't be saturated, since the cycle may clear the residues that stop a reactant by itself. A window is where growth is self-limited, the metal's share of the deposit is within 9 at.% of the film's, the precursor doesn't go on depositing with its residues, and no foreign solid is named. One is named only if it's favoured at the end of every dose (in unlimited growth, of the precursor's), among the elements and the incomplete set of compounds, nearly all binary, that were calculated. The face also has to hold over one atom a nm² of each of its foreign elements, even if only in whole ligands, so a solid may be favoured within a window too. Of several, the one that gains most for each of its atoms is named, though another may be more stable. All four functionals put every checked deposition from a halide, a carbonyl or RuO4 too far uphill, by about half of its enthalpy's mean size, so a lack of growth, or etching, may be false even where they agree.", "doubt": "WCl5 leaves as fast as its vapour pressure in the model allows at 50 °C in optB88-vdW. That rate is an upper bound, and the pressure can be several powers of ten off, so any etching, onset or end of growth there is unsure. Up to 400 °C the film is etched as WCl4 in only some functionals (400 °C in RPBE), so that may be their error.", "rev-vdW-DF2": {"outcomes": {"50 to 150 °C": "no growth of W, with solid WCl4 favoured", "175 to 250 °C": "no growth of W, with solid WCl3 favoured", "275 °C": "no growth of W, with solid WCl2 favoured", "300 to 325 °C": "no growth of W", "350 to 575 °C": "no growth of W, with solid C favoured", "600 °C": "no growth of W, with solid WC favoured", "625 to 650 °C": "self-limited growth, with solid WC favoured"}, "°C": [100, 150, 200, 250, 300, 350, 400], "W in a cycle": [0, 0, 0, 0, 0, 0, 0], "W from the precursor alone": [0, 0, 0, 0, 0, 0, 0], "still_changing_in_the_last_cycle": "575 to 625 °C", "at_400_°C_where_the_cycles_give_no_growth": {"left_on_each_nm2": {"O*": 5.0, "C2*": 3.9, "Cl*": 0.99}}}, "r²SCAN+rVV10": {"outcomes": {"50 to 150 °C": "no growth of W, with solid WCl4 favoured", "175 to 250 °C": "no growth of W, with solid WCl3 favoured", "275 to 300 °C": "no growth of W, with solid WCl2 favoured", "325 to 350 °C": "no growth of W", "375 to 500 °C": "no growth of W, with solid C favoured", "525 °C": "no growth of W, with solid WC favoured", "550 to 650 °C": "no growth of W, with solid C favoured"}, "°C": [100, 150, 200, 250, 300, 350, 400], "W in a cycle": [0, 0, 0, 0, 0, 0, 0], "W from the precursor alone": [0, 0, 0, 0, 0, 0, 0], "at_400_°C_where_the_cycles_give_no_growth": {"left_on_each_nm2": {"O*": 4.8, "Cl*": 3.0, "C2*": 2.6}}}, "optB88-vdW": {"outcomes": {"50 to 175 °C": "no growth of W, with solid WCl4 favoured", "200 to 275 °C": "no growth of W, with solid WCl3 favoured", "300 to 325 °C": "no growth of W", "350 to 600 °C": "no growth of W, with solid C favoured", "625 °C": "self-limited growth, with solid WC favoured", "650 °C": "no growth of W, with solid WC favoured"}, "°C": [100, 150, 200, 250, 300, 350, 400], "W in a cycle": [0, 0, 0, 0, 0, 0, 0], "W from the precursor alone": [0, 0, 0, 0, 0, 0, 0], "still_changing_in_the_last_cycle": "575 to 650 °C", "at_400_°C_where_the_cycles_give_no_growth": {"left_on_each_nm2": {"Cl*": 4.3, "C2*": 3.9, "O*": 0.44}}}, "RPBE": {"outcomes": {"50 to 200 °C": "no growth of W, with solid WCl2 favoured", "225 to 350 °C": "no growth of W", "375 to 650 °C": "etching, with solid WC favoured"}, "°C": [100, 150, 200, 250, 300, 350, 400], "W in a cycle": [0, 0, 0, 0, 0, -0.12, -0.34], "W from the precursor alone": [0, 0, 0, 0, 0, -0.012, -0.24], "still_changing_in_the_last_cycle": "450 to 600 °C", "at_350_°C_where_the_cycles_give_no_growth": {"left_on_each_nm2": {"Cl*": 8.3, "C2*": 0.21}}}, "rev-vdW-DF2, if every adsorbate crowds every other": {"50 to 150 °C": "no growth of W, with solid WCl4 favoured", "175 to 275 °C": "no growth of W, with solid WCl3 favoured", "300 to 450 °C": "no growth of W", "475 to 600 °C": "no growth of W, with solid WC favoured", "625 to 650 °C": "self-limited growth, with solid WC favoured"}, "rev-vdW-DF2, if a metal atom can join or leave the film with one halogen, as at a kink": {"50 to 150 °C": "no growth of W, with solid WCl4 favoured", "175 to 250 °C": "no growth of W, with solid WCl3 favoured", "275 °C": "no growth of W, with solid WCl2 favoured", "300 to 325 °C": "no growth of W", "350 to 575 °C": "no growth of W, with solid C favoured", "600 °C": "no growth of W, with solid WC favoured", "625 to 650 °C": "self-limited growth, with solid WC favoured"}}, "one_simulated_cycle": {"about": "Cycle 100 of rev-vdW-DF2's simulation at 625 °C, on each nm². Only the largest amounts are given.", "doses": [{"dose": "WCl6", "gases_given_off_less_taken_up": {"WCl6(g)": -84, "Cl2(g)": 59, "WCl5(g)": 47, "WCl4(g)": 36, "Cl(g)": 2.0, "CO(g)": 0.015}, "left_after_its_purge": {"C2*": 6.1, "Cl*": 1.1, "C*": 0.15}}, {"dose": "CH3OH", "gases_given_off_less_taken_up": {"H2(g)": 120, "CH3OH(g)": -62, "CO(g)": 60, "HCHO(g)": 2.8, "HCl(g)": 1.1}, "left_after_its_purge": {"C2*": 6.0, "C*": 0.41}}], "atoms_still_piling_up_in_each_cycle": {"C": 0.0087}}, "simulated_window_up_to_400_°C": {"rev-vdW-DF2": "none", "r²SCAN+rVV10": "none", "optB88-vdW": "none", "RPBE": "none", "agreement": "No functional has one.", "rev-vdW-DF2, if every adsorbate crowds every other": "none", "rev-vdW-DF2, if a metal atom can join or leave the film with one halogen, as at a kink": "none"}}